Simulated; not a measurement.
{"formula": "Rb2NiAuO4", "space_group": "Cm", "property": "magnetic ordering temperature, exchange couplings and magnons", "method": {"name": "r²SCAN+U (U = 2.4 eV on Ni) fit to collinear orders' energies, with a classical Monte Carlo", "program": "The DFT code and UppASD 6.0.2", "known_error": "On oxides and fluorides with a U it was mostly too low, and came within a quarter of the measured ordering temperature for 7 of 9 in our first test but only 1 of 11 in a second, where it gave 0.1 to 2 times the measured one, and it was far too high for a ferromagnetic iodide."}, "notes": ["The couplings are from the energies of collinear orders, with the relaxed crystal held. 17 runs were made, in cells of up to 32 atoms. The k-meshes have 18 to 36 points.", "The Curie–Weiss temperature is much rougher than an ordering temperature, and can have the wrong sign where couplings compete.", "A coupling's neighbours are the number of such pairs that an atom of its first site has, on average.", "With the same couplings, quantum spins S would have mean-field and Curie–Weiss temperatures (S + 1)/S times as large as these classical ones.", "With a U the couplings and magnons may still be too strong. Classical spins order too low, which can hide that in the temperature.", "The values leave out spin–orbit coupling.", "The remaining notes are on the crystal's structure and ground state.", "The crystal's structure is within 0.1 Å of space group Amm2.", "In our tests on oxides, the gap in r²SCAN with a U missed measured ones by 0.5 eV on average, and was about as often too wide as too narrow.", "r²SCAN+U can choose the wrong magnetic order, or give one to a crystal that really has none.", "With a U, an order of the d orbitals can distort a crystal far more than it really does."], "caution": "Some of these results are doubtful; see the notes after them.", "structure": {"cell": {"a": 12.098, "b": 4.752, "c": 5.748, "beta": 90.17}, "sites": [["Rb", "2a", 0, 0, 0], ["Rb", "2a", 0.3933, 0, 0.5002], ["Ni", "2a", 0.6966, 0, 0.5052], ["Au", "2a", 0.7009, 0, 0.0054], ["O", "2a", 0.592, 0, 0.7428], ["O", "2a", 0.5967, 0, 0.2737], ["O", "2a", 0.8003, 0, 0.7287], ["O", "2a", 0.8053, 0, 0.2762]], "relaxed_in": "r²SCAN+U (U = 2.4 eV on Ni)", "starting_structure": "a calculated one from the Open Quantum Materials Database"}, "values": {"neel_temperature_K": null, "mean_field_temperature_K": 9.3, "curie_weiss_temperature_K": -9.3, "model_keeps_the_order": true, "magnon_bandwidth_meV": 4.8, "fastest_magnon_speed_km_per_s": 4.1, "mean_spins_with_what_they_induce_μB": {"Ni": 1.0}, "chief_couplings": [{"pair": "Ni–Ni", "distance_Å": 4.75, "neighbours": 2, "spins": "opposed", "J_meV": -0.02}, {"pair": "Ni–Ni", "distance_Å": 5.75, "neighbours": 2, "spins": "opposed", "J_meV": -1.18}]}, "ground_state": {"method": "r²SCAN+U", "program": "dft", "energy_above_hull_meV_per_atom": 7, "magnetic_order": "antiferromagnetic"}, "notes_on_the_results": {"notes": ["They are fitted to E = −Σ J e·e over pairs of unit vectors, so a positive J favours parallel spins. There are 7 couplings, out to 8.7 Å, which take in those of longer bonds. Of the couplings, 5 are too small to tell from none, and taken as none. The fit has no separate term for one bond within that reach, at 8.66 Å, so its coupling is either missing or taken in by others. The fit misses the energies by 0.00 meV per spin, where those energies span 2.4 meV per spin.", "All of one atom's couplings add up to: Ni +2.40 meV. In such a sum each counts as positive where it favours this order. In the model, parallel spins lie 2.4 meV per spin above this order, with the structure held.", "In the model this order is stable against every small turn, so no spiral, canting or other order lies lower.", "In a classical Monte Carlo (UppASD) it orders at 1.3 K, against 9.3 K in mean field. Its couplings of over a twentieth of the strongest join the spins only into chains. The Monte Carlo's figure then rests on what little holds the order together, and on the shape of the sample that was simulated, so it isn't given as a value. Whether and where the real crystal orders would also depend on quantum fluctuations and on the anisotropy, which is left out.", "The magnons are from linear spin-wave theory without anisotropy. The long waves' speed in the slowest direction couldn't be settled.", "The remaining notes are on the crystal's structure and ground state.", "The crystal's relaxation began in space group Amm2 with 8 atoms in the primitive cell, and didn't keep that symmetry."]}, "run_times": {"this_property": ["r²SCAN+U single point, 17 runs (spin-polarised): from 21 s to 65 s (both of those: 32 atoms, 18 k-points) on 16 vCPUs, summing to 12 min.", "UppASD, classical Heisenberg Monte Carlo temperature scan with the model's ground state and spin waves (2 spins and 4 couplings per cell, supercells of some thousands of spins): 26 s on 16 vCPUs (AMD EPYC).", "Together these used 3.4 vCPU-hours."]}}